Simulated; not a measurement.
{"formula": "CaCo3V4O12", "space_group": "P1", "property": "effective masses", "method": {"name": "r²SCAN+U without spin–orbit coupling or phonons, as the bare bands' conductivity masses, averaged over each edge's carriers at 300 K", "program": "The DFT code and BoltzTraP2 26.3.1"}, "notes": ["A carrier's mass is the harmonic mean over directions.", "The distance to the next band is the least at one k-point, among the states within 0.1 eV of the edge.", "The moments are held in their order, which a real crystal may have lost at 300 K. Another order, even of nearly the same energy, can halve or double a heavy mass.", "Values are capped at 50 mₑ. A heavier mass is only rough, and the interpolation's noise can make it far too light.", "These masses can depend strongly on the U, and with the same U two codes differed by a quarter in one of our tests. Real carriers in such a crystal may hop as small polarons, which are left out.", "The remaining notes are on the crystal's structure and ground state.", "In our tests on oxides, the gap in r²SCAN with a U missed measured ones by 0.5 eV on average, and was about as often too wide as too narrow.", "r²SCAN+U can choose the wrong magnetic order, or give one to a crystal that really has none.", "With a U, an order of the d orbitals can distort a crystal far more than it really does."], "caution": "Some of these results are doubtful; see the notes after them.", "structure": {"cell": {"a": 6.353, "b": 6.369, "c": 6.372, "alpha": 109.49, "beta": 109.49, "gamma": 109.25}, "sites": [["Ca", "1a", 0, 0, 0], ["Co", "1a", 0.4522, 0.5022, 0.9561], ["Co", "1a", 0.4961, 0.9592, 0.4531], ["Co", "1a", 0.9979, 0.4905, 0.4939], ["V", "1a", 0.4949, 0.0033, 0.9861], ["V", "1a", 0.5013, 0.4999, 0.491], ["V", "1a", 0.9801, 0.4861, 0.9834], ["V", "1a", 0.9968, 0.9899, 0.4912], ["O", "1a", 0.1049, 0.8163, 0.3046], ["O", "1a", 0.1885, 0.6851, 0.8757], ["O", "1a", 0.2047, 0.3054, 0.4995], ["O", "1a", 0.295, 0.4993, 0.1893], ["O", "1a", 0.297, 0.1155, 0.8239], ["O", "1a", 0.4763, 0.1795, 0.2919], ["O", "1a", 0.5165, 0.8148, 0.6978], ["O", "1a", 0.6909, 0.8859, 0.1879], ["O", "1a", 0.7114, 0.5189, 0.8253], ["O", "1a", 0.8069, 0.6908, 0.5175], ["O", "1a", 0.8219, 0.2909, 0.1147], ["O", "1a", 0.8874, 0.1764, 0.6919]], "relaxed_in": "r²SCAN+U (U = 2.3 eV on Co and 1 eV on V)", "starting_structure": "a measured one from the Crystallography Open Database"}, "values": {"electron_mass_mₑ": 7.2, "electron_masses_by_direction_mₑ": {"at 11° from c": 5.5, "at 23° from the normal to the ac plane": 7.8, "at 28° from a": 9.6}, "electron_density_of_states_mass_mₑ": 5.1, "effective_density_of_conduction_states_at_300_K_per_cm3": 2.9e+20, "distance_to_the_next_conduction_band_of_its_spin_eV": 0.03, "hole_mass_mₑ": 6.5, "hole_masses_by_direction_mₑ": {"at 31° from the normal to the ac plane": 2.6, "at 7° from c": 14, "at 34° from b": "over 50"}, "hole_density_of_states_mass_mₑ": 8.8, "effective_density_of_valence_states_at_300_K_per_cm3": 6.6e+20, "distance_to_the_next_valence_band_of_its_spin_eV": 0.12}, "ground_state": {"method": "r²SCAN+U", "program": "dft", "energy_above_hull_meV_per_atom": 57, "magnetic_order": "antiferromagnetic", "kind_of_order_is_decided_in_this_method": false}, "notes_on_the_results": {"notes": ["Holes: 2.60 mₑ at 31° from the normal to the ac plane, 13.5 at 7° from c and 240 at 34° from b, with a harmonic mean of 6.48. Their density-of-states mass, with all bands and valleys, is 8.84 mₑ. At the edge's own wavevector, the next band of its spin lies 0.29 eV lower. Among the states within 0.1 eV of the edge, that vertical distance falls to about 0.12 eV.", "The gap of these bands, 0.81 eV, is well under HSE06's, 2.21, but HSE06 can overstate the gaps of such compounds, so either may be the nearer.", "The magnetic cell is twice as large as the crystal's primitive cell. That folds the bands, so the next band can be the same one, brought from another wavevector.", "The remaining notes are on the crystal's structure and ground state.", "The crystal's relaxation began in space group Im-3 with 20 atoms in the primitive cell, and didn't keep that symmetry.", "The magnetic order is undecided, since the lowest states are too close to rank with confidence.", "The gap depends on the order: in r²SCAN+U and on the same k-points, another state, with a net moment of 7.0 μB per formula unit, has a gap that is 0.25 eV narrower."], "on_the_method": {"known_error": "We have no test on magnets or on bands as narrow as its electrons' and holes', whose masses depend strongly on the functional and the U, and whose real carriers often hop as small polarons."}}, "run_times": {"this_property": ["r²SCAN+U single point with band energies, 5 runs (40 atoms, 108 k-points, spin-polarised): from 2.4 min (bands at 1 k-point) to 8.8 min (bands at 320 k-points) on 16 vCPUs (AMD EPYC), summing to 30 min.", "BoltzTraP2, band interpolation and Boltzmann transport (40 atoms, 18 bands, 319 irreducible k-points): 4 s on 4 vCPUs (AMD EPYC).", "Together these used 7.9 vCPU-hours."]}}